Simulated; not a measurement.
{"formula": "Sr2Cu4Al5", "space_group": "Fmmm", "property": "optical response and colour of a metal", "method": {"name": "r²SCAN", "program": "dft", "known_error": "In our tests on 21 metals, its reflectance near 633 nm missed the measured one by 4 percentage points in the median, but by 19 to 28 in copper, TiN and AuAl₂, and in an earlier test by 38 in VN."}, "notes": ["The spectrum is that of independent particles, without local fields or spin–orbit coupling. The free electrons' damping isn't calculated, but taken as 0.1 eV. The transitions between bands are smeared by 0.1 eV, and their lifetimes, which would smooth peaks and dips, are left out.", "A reflectance is a flat surface's at normal incidence, and the colour is that of its mirror reflection in daylight. They and ε are means over polarisations. The film is free-standing and has that mean ε, and the sunlight is AM1.5G. The sphere is far smaller than the wavelength, and a value for a range is a mean over photon energy.", "r²SCAN puts the filled d bands of Cu too high, so any transitions from them begin too low, in a true metal by some tenths of an eV.", "The lowest plasmon is taken as the first energy at which ε₁ rises through zero with an ε₂ under 2, or under 5 if that zero is sharp. The strongest peak of energy loss can lie far higher. Over 8 eV ε₁ often grazes zero, so the plasmon can be many eV wide, and another zero could have counted. Its energy hasn't been tested against measurement."], "values": {"unscreened_plasma_energy_of_free_electrons_eV": 4.5, "least_unscreened_plasma_energy_over_polarisations_eV": 4.38, "polarisation_of_plasmon_and_onset": "none, as they are those of the mean ε", "lowest_plasmon_eV": 13.11, "interband_onset_eV": null, "reflectance_percent": {"450 nm": 56, "550 nm": 57, "633 nm": 60, "650 nm": 60}, "permittivity_at_633_nm": {"ε1": -6.5, "ε2": 20}, "interband_ε2": {"0.5 eV": 41, "0.75 eV": 36, "1 eV": 33, "1.25 eV": 26, "1.5 eV": 26, "2 eV": 19, "3 eV": 11, "5 eV": 4.7}, "plasmonic_quality_−ε1/ε2_at_633_nm": 0.33, "colour_CIELAB": {"L*": 80, "a*": 1, "b*": 1, "C*": 2}, "sunlight_absorbed_by_an_opaque_piece_percent": 38, "daylight_through_a_10_nm_film_percent": 25, "width_of_hyperbolic_range_eV": 0.0, "absorption_of_a_small_sphere_in_water_um2_per_um3": {"400 to 700 nm": 18, "700 to 1350 nm": 5.4}, "mean_interband_ε2_from_800_to_2500_nm": 32}, "structure": {"cell": {"a": 5.419, "b": 9.903, "c": 15.587}, "sites": [["Sr", "8i", 0, 0, 0.3632], ["Cu", "16m", 0, 0.1636, 0.128], ["Al", "4a", 0, 0, 0], ["Al", "8e", 0.25, 0.25, 0], ["Al", "8f", 0.25, 0.25, 0.25]], "relaxed_in": "r²SCAN", "starting_structure": "a calculated one from the Alexandria database"}, "ground_state": {"method": "r²SCAN", "program": "dft", "energy_above_hull_meV_per_atom": 91, "magnetic_order": "none"}, "notes_on_the_results": {"notes": ["The free electrons' plasma energy is 4.50 eV (4.5 along a, 4.6 along b and 4.4 along c). With the transitions between bands, the lowest plasmon lies at 13.11 eV, where the mean ε₁ rises through zero and ε₂, with the free electrons' part, is 0.51.", "The mean ε₂ of the transitions between bands is already over 1 at 0.3 eV, the lowest energy that is looked at, so no onset is given. A clear window, in which it stays under 1 just above the plasmon, is looked for only where the plasmon lies under 5 eV.", "At 633 nm, by axis, ε is −9.9 + 27i along a, −4.0 + 14i along b and −5.6 + 18i along c. Depending on the polarisation, it reflects 66% along a, 54% along b and 59% along c, a contrast of 11 points by the unrounded values.", "The absorption of a small sphere of it in water has no strong, clear peak between 0.5 and 5 eV, but rises to 111 μm² per μm³ by 5 eV. The sphere's plasmon needs ε₁ near −3.5 and a small ε₂.", "From 1.26 eV to 1.42 eV, ε₁ is negative for one polarisation and positive for another, and that is the widest of several such stretches. But to count as hyperbolic it has to be larger in size than ε₂ in both, and no such range is 0.05 eV wide. Within that stretch it comes nearest at 1.32 eV, where ε is 2.1 + 28i along a, −7.0 + 19i along b and −8.3 + 35i along c."]}, "run_times": {"this_property": ["r²SCAN single point with independent-particle optics (11 atoms, 324 k-points, 128 bands, k·p interpolation between the k-points): 3.2 min on 4 vCPUs (Intel Xeon)."]}}